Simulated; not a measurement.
{"formula": "La2Si4CN6", "space_group": "Pnma", "property": "effective masses", "method": {"name": "r²SCAN without spin–orbit coupling or phonons, as the bare bands' conductivity masses, averaged over each edge's carriers at 300 K", "program": "The DFT code and BoltzTraP2 26.3.1", "known_error": "In our tests against HSE06 with spin–orbit coupling, r²SCAN's mean masses were 8% off for the electrons of 12 semiconductors and 13% off for the holes of nine, which were mostly too light."}, "notes": ["A carrier's mass is the harmonic mean over directions.", "The distance to the next band is the least at one k-point, among the states within 0.1 eV of the edge.", "The remaining notes are on the crystal's structure and ground state.", "The gap in r²SCAN is typically 20 to 30% too narrow, by our tests."], "structure": {"cell": {"a": 10.179, "b": 6.014, "c": 10.551}, "sites": [["La", "4c", 0.05, 0.25, 0.1047], ["La", "4c", 0.4089, 0.25, 0.0612], ["Si", "4c", 0.0172, 0.25, 0.7399], ["Si", "4c", 0.2972, 0.25, 0.5758], ["Si", "8d", 0.2275, 0.0037, 0.3305], ["C", "4c", 0.2047, 0.25, 0.7369], ["N", "4c", 0.2693, 0.25, 0.2545], ["N", "4c", 0.4648, 0.25, 0.6069], ["N", "8d", 0.0548, 0.5206, 0.3335], ["N", "8d", 0.2225, 0.51, 0.9871]], "relaxed_in": "r²SCAN", "starting_structure": "a calculated one from the Materials Project"}, "values": {"electron_mass_mₑ": 1.4, "electron_masses_by_direction_mₑ": {"along b": 0.74, "along a": 1.7, "along c": 4.5}, "electron_density_of_states_mass_mₑ": 1.8, "effective_density_of_conduction_states_at_300_K_per_cm3": 6.2e+19, "conduction_bottom_at": "Γ", "distance_to_the_next_conduction_band_eV": 0.0, "hole_mass_mₑ": 1.9, "hole_masses_by_direction_mₑ": {"along b": 1.3, "along a": 2.2, "along c": 3.0}, "hole_density_of_states_mass_mₑ": 2.0, "effective_density_of_valence_states_at_300_K_per_cm3": 7.1e+19, "valence_top_at": "Γ", "distance_to_the_next_valence_band_eV": 0.02}, "ground_state": {"method": "r²SCAN", "program": "dft", "energy_above_hull_meV_per_atom": 0, "magnetic_order": "none"}, "run_times": {"this_property": ["r²SCAN single point with band energies, 6 runs (52 atoms, 16 k-points): from 19 s (bands at 24 k-points) to 3.4 min (bands at 320 k-points) on 16 vCPUs, summing to 11 min.", "BoltzTraP2, band interpolation and Boltzmann transport (52 atoms, 10 bands, 392 irreducible k-points): 8 s on 4 vCPUs (AMD EPYC).", "Together these used 2.9 vCPU-hours."]}}